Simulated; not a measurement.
{"formula": "Sc5Pt9Si7", "space_group": "P-6", "property": "electric field gradients and quadrupole couplings", "method": {"name": "r²SCAN", "program": "dft", "known_error": "These runs use's own PAW data, which differ from the ground state's."}, "notes": ["The gradients are for atoms at rest. Vzz is the tensor's principal value of largest size. A coupling is the size of eQVzz/h, for the isotope's tabulated quadrupole moment Q (Stone, IAEA, INDC(NDS)-0833, 2021). A site's number counts its element's sites in the structure's order.", "Spin–orbit coupling is left out, which can move the gradients at and beside Pt. In our tests it moved some heavy elements' by next to nothing, and Bi's in Bi₂Se₃ by over half."], "caution": "Some of these results are doubtful; see the notes after them.", "structure": {"cell": {"a": 9.96, "c": 3.898}, "sites": [["Sc", "1a", 0, 0, 0], ["Sc", "1d", "1/3", "2/3", 0.5], ["Sc", "3j", 0.4366, 0.2082, 0], ["Pt", "3j", 0.1168, 0.7309, 0], ["Pt", "3k", 0.0171, 0.2497, 0.5], ["Pt", "3k", 0.505, 0.4564, 0.5], ["Si", "1f", "2/3", "1/3", 0.5], ["Si", "3j", 0.0932, 0.4772, 0], ["Si", "3k", 0.2387, 0.221, 0.5]], "relaxed_in": "r²SCAN", "starting_structure": "a calculated one from the Materials Project"}, "values": {"sites": {"Sc1": {"Vzz_1e21_V_per_m2": -0.59, "asymmetry": 0.0, "isotope": "45Sc", "quadrupole_coupling_size_MHz": 3.16, "highest_NQR_line_MHz": 0.678}, "Sc2": {"Vzz_1e21_V_per_m2": -1.53, "asymmetry": 0.0, "isotope": "45Sc", "quadrupole_coupling_size_MHz": 8.15, "highest_NQR_line_MHz": 1.75}, "Sc3": {"Vzz_1e21_V_per_m2": 0.88, "asymmetry": 0.8, "isotope": "45Sc", "quadrupole_coupling_size_MHz": 4.67, "highest_NQR_line_MHz": 0.932}, "Pt1": {"Vzz_1e21_V_per_m2": -16.1, "asymmetry": 0.8, "Vzz_axis": "at right angles to c"}, "Pt2": {"Vzz_1e21_V_per_m2": 11.7, "asymmetry": 0.48, "Vzz_axis": "along c"}, "Pt3": {"Vzz_1e21_V_per_m2": -10.6, "asymmetry": 0.01, "Vzz_axis": "at right angles to c"}, "Si1": {"Vzz_1e21_V_per_m2": -1.71, "asymmetry": 0.0}, "Si2": {"Vzz_1e21_V_per_m2": -2.67, "asymmetry": 0.61}, "Si3": {"Vzz_1e21_V_per_m2": -2.22, "asymmetry": 0.46}}}, "ground_state": {"method": "r²SCAN", "program": "dft", "energy_above_hull_meV_per_atom": 0, "magnetic_order": "none"}, "notes_on_the_results": {"notes": ["By Löwdin's projections in the DFT code, Pt1's d orbitals hold 8.96 electrons, and dxy + dx²−y² − (dxz + dyz)/2 − dz² is +0.02, with z along the axis of Vzz; Pt2's d orbitals hold 8.98 electrons, and dxy + dx²−y² − (dxz + dyz)/2 − dz² is −0.10, with z along the axis of Vzz; Pt3's d orbitals hold 8.95 electrons, and dxy + dx²−y² − (dxz + dyz)/2 − dz² is −0.03, with z along the axis of Vzz. These counts move charge from anions to cations, so they compare only between sites with like neighbours, and to about 0.03 electron. A positive imbalance makes Vzz more positive, but uneven p orbitals, which aren't counted, often outweigh it.", "The gradient at Pt1, Pt2 and Pt3 is what is left of large parts that cancel.", "At Sc1, Sc2, Sc3, Si1, Si2 and Si3, a coarser mesh of k-points may change the gradient by up to a quarter, or by 0.04 × 10²¹ V/m² where it is small.", "We haven't compared a gradient at Pt1, Pt2 and Pt3 with measurement, so the known error doesn't cover it.", "Where the asymmetry is near 1, Vzz's sign and axis say little."]}, "run_times": {"this_property": ["r²SCAN single point with electric field gradients (21 atoms, 784 k-points): 4.3 min on 4 vCPUs (Intel Xeon).", "r²SCAN single point with electric field gradients on a coarser k-mesh as a check (21 atoms, 325 k-points): 3.5 min on 4 vCPUs (Intel Xeon).", "r²SCAN single point (21 atoms, 325 k-points): 21 s on 16 vCPUs (AMD EPYC).", "Together these used 37 vCPU-minutes."]}}